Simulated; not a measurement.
{"formula": "CeCrS3", "space_group": "Pnma", "property": "effective masses", "method": {"name": "r²SCAN without spin–orbit coupling or phonons, as the bare bands' conductivity masses, averaged over each edge's carriers at 300 K", "program": "The DFT code and BoltzTraP2 26.3.1"}, "notes": ["A carrier's mass is the harmonic mean over directions.", "The distance to the next band is the least at one k-point, among the states within 0.1 eV of the edge.", "The masses are averaged over magnetic domains.", "A density-of-states mass is that of one band with both spins which would hold as many carriers.", "The moments are held in their order, which a real crystal may have lost at 300 K. Another order, even of nearly the same energy, can halve or double a heavy mass.", "Values are capped at 50 mₑ. A heavier mass is only rough, and the interpolation's noise can make it far too light.", "The remaining notes are on the crystal's structure and ground state.", "The measured crystal that matches it was made under high pressure, and may be only metastable at normal pressure.", "r²SCAN leaves the 4f electron of trivalent Ce at the Fermi level, which can make an insulator a metal. A partly filled 4f shell has several states in r²SCAN, and a calculation can end in one that is up to 0.1 eV per atom above the lowest.", "Beside the open 4f shell of trivalent Ce, Eu or Yb, the gap in r²SCAN usually opens at the 4f levels, and was 4 to 8 times too narrow in our tests on five oxides.", "r²SCAN can choose the wrong magnetic order, or give one to a crystal that really has none."], "caution": "Some of these results are doubtful; see the notes after them.", "values": {"electron_mass_mₑ": 0.59, "electron_masses_by_direction_mₑ": {"along b": 0.34, "along a": 0.84, "along c": 1.0}, "electron_density_of_states_mass_mₑ": 0.41, "effective_density_of_conduction_states_at_300_K_per_cm3": 6.6e+18, "conduction_bottom_at": "Γ", "distance_to_the_next_conduction_band_of_its_spin_eV": 0.26, "distance_to_the_conduction_bottom_of_the_other_spin_eV": 0.08, "hole_mass_mₑ": 6.5, "hole_masses_by_direction_mₑ": {"along b": 2.3, "along c": 46, "along a": "over 50"}, "hole_density_of_states_mass_mₑ": 5.9, "effective_density_of_valence_states_at_300_K_per_cm3": 3.6e+20, "valence_top_at": "Γ", "distance_to_the_next_valence_band_of_its_spin_eV": 0.01, "distance_to_the_valence_top_of_the_other_spin_eV": 0.03}, "structure": {"cell": {"a": 7.794, "b": 3.782, "c": 13.158}, "sites": [["Ce", "4c", 0.0878, 0.25, 0.1709], ["Cr", "4c", 0.3447, 0.25, 0.9478], ["S", "4c", 0.1966, 0.25, 0.789], ["S", "4c", 0.3355, 0.25, 0.505], ["S", "4c", 0.4834, 0.25, 0.1087]], "relaxed_in": "r²SCAN", "starting_structure": "a calculated one from the Materials Project"}, "ground_state": {"method": "r²SCAN", "program": "dft", "energy_above_hull_meV_per_atom": 0, "magnetic_order": "ferrimagnetic"}, "notes_on_the_results": {"notes": ["Holes, whose edge lies at Γ: 2.33 mₑ along b, 46.3 along c and 93 along a, with a harmonic mean of 6.50. Their density-of-states mass, that of one band with both spins which would hold as many carriers as all their valleys do, is 5.88 mₑ. At the edge's own wavevector, the next band of its spin lies 0.04 eV lower. Among the states within 0.1 eV of the edge, that vertical distance falls to about 0.01 eV. The other spin's edge lies about 0.03 eV lower.", "The gap of these bands, 0.26 eV, is well under HSE06's, 0.99, but HSE06 can overstate the gaps of such compounds, so either may be the nearer.", "The real crystal may be a metal, without these band edges.", "The conduction band may be cerium's 4f, which r²SCAN misplaces."], "on_the_method": {"known_error": "We have no test on magnets or on bands as narrow as its holes', whose masses depend strongly on the functional, and whose real carriers often hop as small polarons."}}, "run_times": {"this_property": ["r²SCAN single point with band energies, 7 runs (20 atoms, 108 k-points, spin-polarised): from 18 min (bands at 320 k-points) to 24 min (bands at 163 k-points) on 16 vCPUs (AMD EPYC), summing to 2.4 h.", "BoltzTraP2, band interpolation and Boltzmann transport (20 atoms, 11 bands, 591 irreducible k-points): 27 s on 4 vCPUs (Intel Xeon).", "Together these used 38 vCPU-hours."]}}